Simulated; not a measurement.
{"formula": "WTe2", "space_group": "P-6m2", "property": "spin–orbit splittings at the band edges", "method": {"name": "r²SCAN with spin–orbit coupling", "program": "dft", "known_error": "In our tests on 11 semiconductors with no atom heavier than tellurium, r²SCAN's split-off energies were typically 5% under the measured ones (in Carrier and Wei, arXiv:cond-mat/0403409), while its gaps are usually too narrow, and its spin splittings have had only one test against measurement (Sakano et al., arXiv:1205.3005)."}, "notes": ["The bands, and so the gap, were made self-consistent with spin–orbit coupling, with no atom moved.", "The remaining notes are on the crystal's structure and ground state.", "Without spin–orbit coupling, a narrow gap in r²SCAN+rVV10 of a compound of Sb, Te, Hg or Tl can be too wide as well as too narrow.", "With spin–orbit coupling a gap in r²SCAN+rVV10 is usually too narrow, so it needn't be nearer the real one than the gap without."], "caution": "The crystal's structure or ground state is in some doubt; see the notes after the results.", "structure": {"cell": {"a": 3.543, "c": 28.901}, "sites": [["W", "1a", 0, 0, 0], ["W", "1d", "1/3", "2/3", 0.5], ["W", "2g", 0, 0, 0.2525], ["Te", "2g", 0, 0, 0.4378], ["Te", "2h", "1/3", "2/3", 0.0622], ["Te", "2i", "2/3", "1/3", 0.1904], ["Te", "2i", "2/3", "1/3", 0.3148]], "relaxed_in": "r²SCAN+rVV10", "starting_structure": "a calculated one from the Open Quantum Materials Database"}, "values": {"r²SCAN_gap_without_the_coupling_eV": 1.09, "r²SCAN_gap_with_the_coupling_eV": 0.77, "valence_top_at": "K", "conduction_bottom_at": "K", "valence_spin_splitting_meV": 59, "conduction_spin_splitting_meV": 3}, "measured": ["Measured on WTe2 (1T' monolayer, Pmn21): band gap 0.06 eV (monolayer, film, ARPES).", "Measured on WTe2 (1T' monolayer, Pmn21): band gap 0.06 eV (monolayer, film, doped, ARPES).", "Measured on WTe2 (1T', 6-layer polytype): band gap 0.06 eV (quantum spin Hall monolayer on bilayer graphene/6H-SiC, ARPES)."], "ground_state": {"method": "r²SCAN+rVV10", "program": "dft", "energy_above_hull_meV_per_atom": 40, "magnetic_order": "none"}, "notes_on_the_results": {"notes": ["Without the coupling, the valence edge at K has three levels within 60 meV. With it, the second pair of levels there lies 62 meV lower than the first, and the third 510 meV lower. The closest fit to one threefold level has a split-off energy of 485 meV. That doesn't count as a value, since without the coupling another level lies only 15 meV beyond them, and may be among those pairs.", "Without the coupling, the conduction edge isn't a threefold level that lies clear of the other bands, so it gets no split-off energy.", "Spins at the valence edge: the band's two branches lie 59 meV apart, with their spins along [0 0 1]. The edge is a valley away from the k-points at which time reversal makes them meet, so it has no Rashba coefficient.", "Spins at the conduction edge: the band's two branches lie 2.7 meV apart. The edge is a valley away from the k-points at which time reversal makes them meet, so it has no Rashba coefficient.", "The remaining notes are on the crystal's structure and ground state.", "The crystal lies 40 meV per atom above another structure of this formula, one from the Materials Project in space group Pmn2_1."]}, "run_times": {"this_property": ["r²SCAN single point, 2 runs (12 atoms): 15 s (49 k-points) and 40 s (242 k-points) on 4 vCPUs.", "r²SCAN single point with band energies, 2 runs (12 atoms, 49 k-points): 12 s (bands at 6 k-points) and 30 s (bands at 39 k-points) on 4 vCPUs (AMD EPYC).", "r²SCAN+SOC single point with band energies (12 atoms, 49 k-points, with a search for the band edges): 3.5 min on 16 vCPUs (AMD EPYC).", "Together these used 63 vCPU-minutes."]}}